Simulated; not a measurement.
{"formula": "BaHfV2O8", "space_group": "P-3m1", "property": "large polarons", "method": {"name": "r²SCAN, by Fröhlich's model and Feynman's solution of it, from the band masses, the Born charges and the vibrations at Γ", "program": "dft", "known_error": "In our tests on six simple semiconductors and halides, the electrons' coupling lay within 20% of the value that follows from measurements in five (listed by Devreese, arXiv:cond-mat/0004497) and was half of it in CuCl (whose measured phonon we took from memory), and holes, edges of d or f bands and compounds of Pb, Bi or Po weren't tested."}, "notes": ["Spin–orbit coupling is left out. Where an edge is made of the levels of Hf, other than s levels, it can change that carrier's mass severalfold, and the other values change with the mass.", "Masses are in electron masses, at the polar phonons' energy from each band edge, and α is the Fröhlich coupling. The model leaves out short-range forces, which can trap a carrier whatever its α.", "The remaining notes are on the crystal's structure and ground state.", "In our tests on thirteen oxides of pentavalent V, the gap in r²SCAN was from 13% narrower than the measured one to 30% wider, and more often wider."], "caution": "Some of these results are doubtful; see the notes after them.", "values": {"electron_frohlich_coupling": null, "electron_polaron_binding_meV": null, "electron_polaron_mass_m_e": null, "hole_frohlich_coupling": null, "hole_polaron_binding_meV": null, "hole_polaron_mass_m_e": null, "mean_longitudinal_polar_phonon_meV": null}, "structure": {"cell": {"a": 5.615, "c": 7.291}, "sites": [["Ba", "1a", 0, 0, 0], ["Hf", "1b", 0, 0, 0.5], ["V", "2d", "1/3", "2/3", 0.2482], ["O", "2d", "1/3", "2/3", 0.0231], ["O", "6i", 0.1644, 0.8356, 0.3215]], "relaxed_in": "r²SCAN", "starting_structure": "a calculated one, made by putting other elements into a structure from the Materials Project or the Crystallography Open Database and relaxing it with the learned potential PET-OMat"}, "ground_state": {"method": "r²SCAN", "program": "dft", "energy_above_hull_meV_per_atom": 0, "magnetic_order": "none"}, "notes_on_the_results": {"notes": ["A polar vibration is so soft that the coupling depends on small errors in the forces. The lowest polar one lies at 24 cm⁻¹, and its kinetic energy is 64% Ba, 18% O and 15% Hf. Adding (2.5 meV)² to the square of each vibration's energy changes the coupling by more than our limit of 8%.", "ε∞ is 3.62 and ε₀ is 17.7, and 1/ε∞ − 1/ε₀, as a mean over directions, is 0.217. The longitudinal polar modes that screen most lie between 4 and 121 meV. One mean stands for them only roughly. Of all this, only ε∞ counts as a value.", "Electrons, at Γ: the conductivity mass is 1.3, and α uses ⟨√m⟩² = 1.4, over 2 bands. Summed over the polar modes, α is 5.41, and with a mean phonon of 41 meV the length √(ħ/2mω) is 8.3 Å. The polaron is bound by 238 meV, and its mass is 8.3. With the band's anisotropy, the coupling is taken to add to the polaron's mass as α = 5.88 would in a round band. The bands' mixing, which is left out, would make the polaron heavier. By direction and band, the masses run from about 0.79 to 2.9 or more, so one mass stands for them only roughly. The polaron's mass is unsure, since at so strong a coupling it rises steeply with any error in α, and the carrier may trap itself. None of these numbers for the electrons counts as a value, since they rest on that soft vibration.", "Holes, at Γ: the conductivity mass is 2.3, and α uses ⟨√m⟩² = 2.9. Summed over the polar modes, α is 7.74, and with a mean phonon of 41 meV the length √(ħ/2mω) is 5.7 Å. The polaron is bound by 379 meV, and its mass is 360. With the band's anisotropy, the coupling is taken to add to the polaron's mass as α = 10.63 would in a round band. By direction and band, the masses run from about 1.5 to 17 or more, so one mass stands for them only roughly. The polaron's binding and mass are unsure, since so strongly coupled a carrier may well trap itself and hop, which a large polaron's model doesn't describe. Another valley at M, 0.14 eV further from the gap, is left out. None of these numbers for the holes counts as a value, since they rest on that soft vibration."]}, "run_times": {"this_property": ["r²SCAN DFPT Γ-point phonons, permittivity and Born charges with their ground state (12 atoms, 4×4×4 k-mesh, further k-points of its own for the field's response): 23 s on 16 vCPUs (AMD EPYC).", "r²SCAN single point with band energies, 4 runs (12 atoms, 4×4×4 k-mesh): from 7 s (bands at 6 k-points) to 18 s (bands at 56 k-points) on 4 vCPUs (AMD EPYC), summing to 42 s.", "Together these used 8.9 vCPU-minutes."]}}